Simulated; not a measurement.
{"formula": "Hf2N2S", "space_group": "Immm", "property": "point defect", "of": {"defect": "P on S's site"}, "method": {"name": "HSE06 supercell at one k-point, with the atoms held where r²SCAN left them after a search in PBEsol, and corrected for its size", "program": "VASP 6.6.1, with our DFT code for the band gap and the permittivities, and pydefect 0.10.1 for the correction"}, "notes": ["Charges from +1 to −1 were calculated, in a supercell of 60 atoms whose images lie 10.7 Å apart. There, at one mean-value k-point, away from Γ, VASP relaxed ten defect structures with PBEsol, and then, with r²SCAN, the best at each charge that the defect held. A relaxation stops, often at its first step in the second functional, once it is predicted to gain under 4 meV more in the first or 8 meV in the second, and that gain is counted. One that runs out of steps may have up to 50 meV left. The size correction (after Kumagai and Oba) uses a static permittivity of 11 to 45 by axis.", "VASP then ran HSE06 on four of the defect's structures and on the perfect cell, with the atoms held. Those are the states that were stable in r²SCAN or might become so, and the hybrid hasn't tested any other charge. The valence-band top is the perfect cell's highest level, moved by r²SCAN's step from its k-point to the true top, and the gap of 3.2 eV is HSE06's by our DFT code. These values leave out spin–orbit coupling, which hardly changes the ground state's gap.", "Only the nearest neighbours are listed, so longer bonds may be left out.", "The remaining notes are on the crystal's structure and ground state.", "A real form can lie above another if it is made at high pressure or temperature. DFT can also misrank two forms, as r²SCAN puts rutile above anatase, and hcp Co above bcc.", "The gap in r²SCAN is typically 20 to 30% too narrow, by our tests."], "caution": "Some of these results are doubtful; see the notes after them.", "structure": {"cell": {"a": 3.504, "b": 4.13, "c": 11.454}, "sites": [["Hf", "4i", 0, 0, 0.174], ["N", "4j", 0.5, 0, 0.2786], ["S", "2b", 0, 0.5, 0.5]], "relaxed_in": "r²SCAN", "starting_structure": "a calculated one from the Materials Project"}, "values": {"host_band_gap_eV": 3.2, "stable_charges": [1, -1], "further_charges_may_be_stable": true, "transition_levels": [{"charges": "+1/-1", "above_valence_band_eV": 0.85, "below_conduction_band_eV": 2.35}]}, "ground_state": {"method": "r²SCAN", "program": "our DFT code", "energy_above_hull_meV_per_atom": 44, "magnetic_order": "none"}, "notes_on_the_results": {"notes": ["As the Fermi level rises through the gap, the defect's charge goes from +1 to −1. (+1/−1) lies 0.85 eV above the valence-band top and 2.35 eV below the conduction-band bottom. It takes more than one electron at once, but there the charge 0 lies 0.00 eV higher, so near that a negative U isn't shown.", "Counting from the valence-band top, the study from r²SCAN's energies, in the same gap, has (+1/0) at 0.59 eV; (0/−1) at 0.79 eV.", "At a charge of −1, it has 4 Hf at 2.61 Å and 2 N at 3.21 Å, where S had 4 Hf at 2.65 Å and 2 N at 3.19 Å. At a charge of +1, it has 1 S at 2.22 Å, 4 Hf at 2.83 Å and 2 N at 3.33 Å, where S had 4 Hf at 2.65 Å and 2 N at 3.19 Å, and lies 0.9 Å off the site, and one S atom has moved 1.0 Å towards the defect's site.", "HSE06 often makes so wide a gap too narrow, by a few tenths of an eV or, in the widest, by over 2 eV, so levels may lie further from one edge or both than is given, and one just inside the true gap may be missed.", "The remaining notes are on the crystal's structure and ground state.", "The crystal lies 44 meV per atom above another structure of this formula, one built by analogy with a form of Zr₂N₂S, in space group P6_3/mmc."], "on_the_method": {"known_error": "Only two deep acceptors' levels were checked, which were 0.06 and 0.13 eV deeper than measured."}}, "run_times": {"this_property": ["Our DFT code, r²SCAN single point (5 atoms, 144 k-points): 6 s on 4 vCPUs (AMD EPYC).", "Our DFT code, HSE06 single point with band energies (5 atoms, 144 k-points, bands at 3 k-points): 44 s on 16 vCPUs (AMD EPYC).", "Our DFT code, r²SCAN single point with band energies (5 atoms, 243 k-points, bands at 4 k-points): 6 s on 4 vCPUs (AMD EPYC).", "Our DFT code, r²SCAN DFPT Γ-point phonons, permittivity and Born charges with their ground state (5 atoms, 200 k-points, further k-points of its own for the field's response): 25 s on 16 vCPUs (AMD EPYC).", "pydefect, finite-size charge corrections, 17 runs: 2 to 6 s each on 4 vCPUs, summing to 45 s.", "Its runs, timed or not, include those on the perfect crystal, and the semilocal search for the defect's structures."]}}